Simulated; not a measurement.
{"property": "how strain changes a point defect's energies", "host": "bcc Nb", "formula": "Nb", "defect": "Cu on a site of Nb", "symbol": "Cu_Nb", "method": "Plane-wave PAW DFT, in a supercell of 128 sites with 6×6×6 k-points, Methfessel–Paxton smearing of 0.2 eV and the defect's own symmetry, at 0 K and without vibrations, dispersion or spin–orbit coupling. It started on that site and was rattled and relaxed, and no other site was searched. PBEsol relaxed the atoms to 0.005 eV/Å without strain, and to 0.01 at each strain of the series. r²SCAN and RPBE each moved the atoms again, without strain. Each method has its own lattice and elastic constants, and its cutoff's middle is 390 eV in PBEsol, 450 eV in r²SCAN and 390 eV in RPBE. Each relaxed cell was searched for lower electronic states of that symmetry. A strained one starts from the unstrained structure and magnetic order, so another form may come lower under strain. Dipoles come from the stress less the perfect supercell's, averaged over the defect's own symmetry.", "known_error": "On about 4×4×4 k-points the main method (PBEsol, or RPBE in Fe, Co and Ni) missed 63 measured volumes of solutes and vacancies in elemental metals by just over 25% of their mean size on average, with every clear sign right, which narrowly fails a mark that was set beforehand. It was worst in iron and for both vacancies that were checked, whose contractions came out about twice the measured ones. No compound was checked. The series' departures from straight lines depend on the k-mesh, and are unsure.", "definitions": "Strain and stress are positive in tension. The conventional cell's a lies along x and its b in the plane of x and y, and tensors are listed as xx, yy, zz, yz, xz and xy. The elastic dipole is minus the formation energy's slope in the strain, with the atoms' chemical potentials fixed. The relaxation volume is that energy's slope in the pressure, where 1 Å³ is 6.24 meV/GPa. It's the crystal's change of volume at a fixed number of sites. An atom's listed neighbours are only its nearest, and may leave out bonds that are over about a tenth longer. Under biaxial strain the crystal is a film on the named plane with a free face, and under uniaxial stress a bar along the named direction with free sides, both by linear elasticity.", "notes": ["PBEsol's C44 for niobium is about half the measured one."], "host_crystal": {"space_group": "Im-3m", "a_b_c_Å": {"PBEsol": [3.271, 3.271, 3.271], "r²SCAN": [3.303, 3.303, 3.303], "RPBE": [3.329, 3.329, 3.329]}, "volume_per_atom_Å3": {"PBEsol": 17.51, "r²SCAN": 18.02, "RPBE": 18.45}, "bulk_modulus_GPa": {"PBEsol": 182, "r²SCAN": 175, "RPBE": 163}, "elastic_constants_in_PBEsol_GPa": {"C11": 265, "C12": 141, "C44": 15}}, "structure_in_PBEsol": {"point_group_within_0.04_Å": "m-3m", "in_words": "One Cu has 8 Nb at 2.82 Å, and lies on a site of Nb, which in the perfect crystal has 8 neighbours at a mean 2.83 Å.", "nearest_atoms_Å": ["Cu 0.00 0.00 0.00", "Nb 1.63 1.63 -1.63", "Nb -1.63 -1.63 1.63", "Nb -1.63 -1.63 -1.63", "Nb -1.63 1.63 -1.63", "Nb 1.63 1.63 1.63", "Nb 1.63 -1.63 -1.63", "Nb 1.63 -1.63 1.63", "Nb -1.63 1.63 1.63"]}, "Bader_charges_and_volumes_in_PBEsol": "Cu -0.77 e and 16.0 Å³", "elastic_dipole_eV": {"PBEsol": [-6.4, -6.4, -6.4, 0.0, 0.0, 0.0], "r²SCAN": [-6.5, -6.5, -6.5, 0.0, 0.0, 0.0], "RPBE": [-5.4, -5.4, -5.4, 0.0, 0.0, 0.0]}, "relaxation_volume_Å3": {"PBEsol": -5.7, "r²SCAN": -6.0, "RPBE": -5.3}, "slopes_of_the_formation_energy": {"meV_per_%_of_biaxial_strain": {"(1 1 0)": {"PBEsol": 31, "r²SCAN": 30, "RPBE": 28}}, "meV_per_%_of_strain_under_uniaxial_stress": {"[1 0 0]": {"PBEsol": 20, "r²SCAN": 20, "RPBE": 16}}}, "agreement_of_the_methods": "Each of the defect's volumes and slopes has 3 methods. Of the 3 that aren't close to zero, they agree on every sign, and their range is a median 11% of the largest size.", "series_in_PBEsol": {"hydrostatic_pressure": {"volume_change_%": [-1.5, 0.0, 1.5], "pressure_GPa": [2.82, 0.0, -2.65], "defect": {"change_in_formation_energy_meV": [-100, 0, 94], "mean_distance_from_Cu_to_its_8_nearest_Nb_Å": [2.802, 2.818, 2.835]}}, "biaxial_strain_on_(1 1 0)": {"strain_%": [-2.0, -1.0, 0.0, 1.0, 2.0], "stress_GPa": [-2.98, -1.47, 0.0, 1.09, 1.8], "volume_change_per_unit_strain": 0.49, "defect": {"change_in_formation_energy_meV": [-87, -41, 0, 24, 61], "mean_distance_from_Cu_to_its_8_nearest_Nb_Å": [2.804, 2.812, 2.818, 2.823, 2.825]}}, "uniaxial_stress_along_[1 0 0]": {"strain_%": [-1.0, 0.0, 1.0], "stress_GPa": [-1.64, 0.0, 1.69], "volume_change_per_unit_strain": 0.3, "defect": {"change_in_formation_energy_meV": [-24, 0, 15], "mean_distance_from_Cu_to_its_8_nearest_Nb_Å": [2.815, 2.818, 2.822]}}}, "run_times": ["PBEsol relaxation, in the DFT code (128 atoms): 205 s on 32 vCPUs (Intel Xeon).", "PBEsol relaxation and search for lower states of the perfect supercell, in the DFT code (128 atoms): 96 s on 32 vCPUs (AMD EPYC).", "PBEsol relaxation and search for lower states, in the DFT code (128 atoms): 567 s on 32 vCPUs (AMD EPYC 9755).", "PBEsol relaxations and searches for lower states under strain of the perfect supercell, in the DFT code, 3 runs (128 atoms): 195 to 1,196 s each on 32 vCPUs (AMD EPYC).", "PBEsol relaxations and searches for lower states under strain, in the DFT code, 3 runs (128 atoms): 971 to 3,022 s each on 32 vCPUs (AMD EPYC 9755).", "r²SCAN relaxation and search for lower states of the perfect supercell, in the DFT code (128 atoms): 121 s on 32 vCPUs (AMD EPYC).", "r²SCAN relaxation and search for lower states, in the DFT code (128 atoms): 993 s on 32 vCPUs (AMD EPYC 9755).", "RPBE relaxation and search for lower states of the perfect supercell, in the DFT code (128 atoms): 129 s on 32 vCPUs (AMD EPYC).", "RPBE relaxation and search for lower states, in the DFT code (128 atoms): 240 s on 32 vCPUs (AMD EPYC)."]}